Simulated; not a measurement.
{"step": "Ru(acac)3* → Ru(acac)2* + acac*", "abbreviations": {"acac": "acetylacetonate, C5H7O2"}, "face": "RuAl(110)", "about": "Part of a network of reactions for the thermal atomic layer deposition of RuAl on itself. The slab was cut from the crystal at rev-vdW-DF2's lattice (a = 2.993 Å), and is 6.3 Å thick, with its lowest 50% of atoms held and Al and Ru outermost. In rev-vdW-DF2 its surface energy is 42% above that of the lowest face that was tried, (100), at chemical potentials midway between those of the film's equilibria with its two neighbouring solids. In rev-vdW-DF2's tests of this slab with Cl, CO and an adatom, a finer k-mesh than the energies' moved an energy of adsorption by up to 0.007 eV (0.4%), a wider cell (where the site was the same) by 0.01 eV (0.6%), and more held layers by 0.05 eV (2.7%), where the percentages are of those energies' mean size. The clean slab has no moment in rev-vdW-DF2, but r²SCAN+rVV10 has a magnetic state that is 1 meV an atom lower, which isn't used.", "method": "Plane-wave PAW DFT in our DFT code. rev-vdW-DF2 made the structures and vibrations, from starts that learned potentials proposed, and r²SCAN+rVV10, optB88-vdW and RPBE are single points on those structures. optB88-vdW is close kin to rev-vdW-DF2, so their agreement shows little, and RPBE has no dispersion, so it binds large fragments too weakly. A star marks what is adsorbed. Each fragment is alone in its cell on a clean face, where a film that grows is crowded and rough. Energies are electronic, with no zero-point energy unless they say so. The slab is Al56Ru56, with its lowest 56 atoms held, in a cell of 1.77 nm² by 27.5 Å, with a dipole correction. Its k-mesh is 2×2 shifted for structures and 3×3 shifted for energies, which are extrapolated from a Gaussian smearing of 0.2 eV. Each energy had a search for lower electronic states. rev-vdW-DF2's also tested for a magnet, and the other methods have spin only where it found one. Wavenumbers are with the slab held still, so by the reduced mass the stretch of a bond to one of its atoms is too low, by up to about half where that atom is much the lighter. Reactants and products are each at their lowest found, and apart, from runs that aren't among those timed here. For a metal complex that any cycle doses, a whole silane, H2, O2, O3 and N2O, that is only among the forms in which it lands from the gas. Free molecules and solids were relaxed in rev-vdW-DF2 too, in cells and meshes of their own, and each method has one cutoff for them and the slab. Atoms count as bonded within 1.22 times the sum of their covalent radii plus 0.1 Å, and hollows of different stacking aren't told apart.", "search": "The learned potential PET-MAD began 32 scans, and refined the lowest. Another learned potential climbed from 32 copies of the lowest tops. A second search began from a low pose of Ru(acac)3* that DFT had relaxed. DFT tried 4 of the lowest paths, and a lower one may exist. Moves between sites and conformers are taken to be faster than the step. One calculator jumped between all these structures, which is the likely cause of any warning on its trajectory's energy.", "known_errors": ["Against 15 barriers of small molecules on Ru, Rh, Ir and NiAl, derived from measurements (three are those of functionals that match molecular beams, one of them RPBE), the mean absolute error was 0.41 eV (46% of the mean size) in rev-vdW-DF2, 0.50 (55%) in r²SCAN+rVV10, 0.35 (39%) in optB88-vdW and 0.16 (18%) in RPBE. On average rev-vdW-DF2 put the 7 from the gas 0.56 eV (77%) too low, the 5 splittings on the surface 0.29 eV (31%) too low and the 3 recombinations 0.28 eV (22%) too high. In rev-vdW-DF2, 29 differences between them of over 0.2 eV (0.87 on average) were 58% off, and 86% had the right sign. So rev-vdW-DF2 missed our pass mark (0.2 eV and 25%, with differences under 50% off and 85% right in sign). RPBE met it. Trends between faces are barely tested. No measured case had a halogen, a precursor or a large ligand, or was on Mo or a silicide.", "In all 26 whole reactions that were checked against tabulated enthalpies (of metal halides, carbonyls and RuO₄), all four methods put the way from the gaseous precursor to the film too far uphill, by a mean 1.6 to 1.9 eV a molecule (47% to 57% of the mean size). Their spread doesn't show this error, and how it's shared among the steps is unknown.", "A random 162 steps were searched again on PET-MAD alone, about three times as hard and from another seed. In rev-vdW-DF2 its top was over 0.1 eV lower (about 14% of a typical barrier) in 24, and that much higher in 11. Only 10 of the lower ones were converged saddles that lead to the products, and those were at most 0.5 eV lower.", "As a test of the program alone, VASP made r²SCAN+rVV10 single points on the same structures for 1099 steps of smaller fragments without spin. Its barriers differed from our DFT code's by a mean 0.004 eV (0.6% of their mean size), and by at most 0.03."], "outcome": "The top is a saddle that was converged on DFT's forces, with a negative curvature along its mode. DFT relaxations from its two sides gave the structures before and after it. Those could stop at 0.05 eV/Å, so either may be a shelf and no true minimum.", "top_above_the_reactants_eV": {"rev-vdW-DF2": 0.38, "r²SCAN+rVV10": 0.37, "optB88-vdW": 0.5, "RPBE": 0.23, "range": "0.27 eV, 73% of their mean size (0.13 eV without RPBE)"}, "top_above_the_free_molecule_eV": {"rev-vdW-DF2": -3.61, "r²SCAN+rVV10": -4.04, "optB88-vdW": -3.51, "RPBE": 0.24, "range": "4.28 eV, 150% of their mean size (0.53 eV without RPBE)", "signs": "differ, but only by RPBE's"}, "reaction_energy_eV": {"rev-vdW-DF2": -1.2, "r²SCAN+rVV10": -1.26, "optB88-vdW": -0.9, "RPBE": -0.43, "range": "0.83 eV, 88% of their mean size (0.36 eV without RPBE)", "signs": "agree"}, "rates": {"about": "By transition-state theory, at kT/h over the highest in free energy of the top and the two sides, with no tunnelling, diffusion or count of equivalent paths. Where two fragments meet, a constant is per site, and is to be multiplied by both coverages. The adsorbate's atoms vibrate harmonically on a rigid slab, with imaginary modes and those under 50 cm⁻¹ raised to that, which understates the entropy of what is loosely bound.", "°C": [200, 300, 400], "forward": {"rev-vdW-DF2_zero_point_change_to_the_top_eV": 0.01, "rev-vdW-DF2_prefactor_over_the_top_at_300_°C_per_s": "2.2e+12", "log10_rate_constant_per_s": {"rev-vdW-DF2": [8.3, 9.0, 9.5], "r²SCAN+rVV10": [8.3, 9.1, 9.6], "optB88-vdW": [6.9, 7.9, 8.5], "RPBE": [9.8, 10.2, 10.6], "range": [2.9, 2.3, 2.1], "range_without_RPBE": [1.4, 1.2, 1.1]}}, "backward": {"rev-vdW-DF2_zero_point_change_to_the_top_eV": 0.06, "rev-vdW-DF2_prefactor_over_the_top_at_300_°C_per_s": "2.4e+15", "log10_rate_constant_per_s": {"rev-vdW-DF2": [-2.2, 0.9, 3.1], "r²SCAN+rVV10": [-2.7, 0.5, 2.8], "optB88-vdW": [-0.3, 2.5, 4.5], "RPBE": [7.6, 9.0, 10.0], "range": [10.3, 8.5, 7.2], "range_without_RPBE": [2.4, 2.0, 1.7]}}, "from_the_gas": {"about": "Of an ideal gas that is trapped at every collision, and then either leaves or takes this step, on 15 sites a nm².", "collisions_per_site_and_s_at_10_Pa": [4000.0, 3700.0, 3400.0], "log10_chance_per_collision": {"rev-vdW-DF2": [0.0, 0.0, 0.0], "r²SCAN+rVV10": [0.0, 0.0, 0.0], "optB88-vdW": [0.0, 0.0, 0.0], "RPBE": [-12.6, -12.2, -11.9], "range": [12.6, 12.2, 11.9], "range_without_RPBE": [0.0, 0.0, 0.0]}}}, "in_rev-vdW-DF2": {"apart": {"Ru(acac)3*": "Ru to 1 Al and 2 Ru; C to 1 Ru (×4); O to 1 Al (×3); O to 1 Ru", "Ru(acac)2*": "Ru to 2 Al and 2 Ru; C to 1 Ru (×5); O to 1 Ru (×2); O to 1 Al; O to 1 Al and 1 Ru", "acac*": "C to 1 Ru (×3); O to 1 Al; O to 1 Al and 1 Ru"}, "along_the_path": {"before": {"eV_against_the_top_on_the_structures_mesh": -0.22, "parting_Ru1–O29_Å": 2.19, "bonded": "Ru to 2 Al and 2 Ru; C to 1 Ru (×5); O to 1 Ru (×2); O to 1 Al and 1 Ru; O to 1 Al"}, "top": {"eV_against_the_top_on_the_structures_mesh": 0.0, "parting_Ru1–O29_Å": 3.01, "bonded": "Ru to 2 Al and 2 Ru; C to 1 Ru (×5); O to 1 Ru (×2); O to 1 Al and 1 Ru (×2)"}, "after": {"eV_against_the_top_on_the_structures_mesh": -0.53, "parting_Ru1–O29_Å": 3.88, "bonded": "Ru to 2 Al and 2 Ru; C to 1 Ru (×5); O to 1 Ru (×2); O to 2 Al and 1 Ru; O to 1 Al and 1 Ru"}}, "at_the_top": {"bonds_to_the_slab_Å": {"Ru1–Al(s)": [2.57, 2.7], "Ru1–Ru(s)": [2.8, 2.86], "C6–Ru(s)": [2.22], "O7–Ru(s)": [2.09], "C8–Ru(s)": [2.27], "C20–Ru(s)": [2.1], "O21–Al(s)": [1.91], "O21–Ru(s)": [2.26], "C22–Ru(s)": [2.28], "C24–Ru(s)": [2.13], "O29–Ru(s)": [2.28], "O29–Al(s)": [2.39], "O43–Ru(s)": [2.16]}, "own_bonds_Å": {"C2–C6": 1.52, "Ru1–O7": 2.03, "C6–O7": 1.39, "C6–C8": 1.45, "C8–C10": 1.43, "C10–C11": 1.5, "Ru1–O15": 2.04, "C10–O15": 1.28, "C16–C20": 1.5, "C20–O21": 1.37, "C20–C22": 1.47, "C22–C24": 1.45, "C24–C25": 1.5, "C24–O29": 1.34, "C30–C34": 1.51, "Ru1–O35": 2.08, "C34–O35": 1.28, "C34–C36": 1.41, "C36–C38": 1.4, "C38–C39": 1.49, "Ru1–O43": 2.05, "C38–O43": 1.3}, "bader_charge_e": -2.3, "bader_charges_e": {"Ru1": 0.55, "C2": 0.02, "C6": 0.39, "O7": -1.0, "C8": -0.13, "C10": 0.72, "C11": 0.0, "O15": -1.06, "C16": 0.04, "C20": 0.45, "O21": -1.25, "C22": -0.17, "C24": 0.54, "C25": 0.01, "O29": -1.12, "C30": 0.02, "C34": 0.76, "O35": -1.08, "C36": -0.04, "C38": 0.69, "C39": 0.01, "O43": -1.1}, "work_function_eV": {"clean": 4.91, "with_it": 3.63}, "d_band_centre_of_the_bonded_atoms_when_clean_eV": -0.83, "largest_move_of_a_slab_atom_Å": 0.25, "wavenumbers_cm-1": "30i 24 48 62 78 83 85 92 98 107 111 128 134 142 157 168 190 192 199 210 214 220 231 234 237 248 253 257 263 274 280 288 292 299 305 377 384 399 414 429 439 446 451 501 513 520 561 569 583 594 622 633 661 671 766 798 807 829 833 899 923 935 940 950 976 990 992 994 994 1001 1006 1009 1011 1013 1014 1079 1124 1189 1194 1198 1226 1232 1246 1256 1337 1338 1345 1346 1348 1353 1370 1386 1387 1403 1407 1411 1412 1415 1418 1418 1421 1426 1432 1435 1436 1447 1497 1520 2893 2903 2908 2915 2924 2947 2949 2954 2977 2981 2982 2993 3007 3017 3020 3030 3042 3050 3052 3074 3114", "structure_Å": "Ru1 0.00 0.00 2.04; C2 0.70 -4.10 2.92; H3 1.71 -4.29 2.50; H4 0.83 -3.76 3.96; H5 0.15 -5.05 2.91; C6 -0.04 -3.02 2.15; O7 0.76 -1.88 2.08; C8 -1.47 -2.93 2.42; H9 -1.91 -3.86 2.79; C10 -2.23 -1.78 2.77; C11 -3.60 -1.96 3.37; H12 -3.54 -1.78 4.45; H13 -3.99 -2.98 3.19; H14 -4.30 -1.23 2.93; O15 -1.87 -0.55 2.66; C16 6.73 2.21 3.07; H17 6.19 2.40 4.01; H18 7.30 3.11 2.79; H19 7.44 1.39 3.23; C20 5.75 1.86 1.98; O21 5.02 2.91 1.50; C22 5.11 0.53 2.01; H23 5.80 -0.22 2.44; C24 3.72 0.21 2.28; C25 3.41 -0.86 3.28; H26 4.23 -1.59 3.31; H27 3.33 -0.38 4.28; H28 2.46 -1.37 3.08; O29 2.80 1.11 1.89; C30 0.52 0.47 6.34; H31 0.26 1.27 7.04; H32 0.03 -0.46 6.66; H33 1.61 0.30 6.38; C34 0.12 0.79 4.92; O35 0.45 -0.10 4.07; C36 -0.56 1.99 4.66; H37 -0.78 2.62 5.52; C38 -1.00 2.48 3.42; C39 -1.72 3.79 3.34; H40 -1.10 4.53 2.80; H41 -2.65 3.68 2.77; H42 -1.95 4.18 4.34; O43 -0.79 1.87 2.30; Al(s) -1.19 -0.70 -0.12; Al(s) 1.38 1.03 -0.04; Ru(s) 1.26 -1.55 0.08; Ru(s) -1.03 1.88 0.14; Ru(s) -1.09 -3.31 0.22; Ru(s) 6.27 1.87 -0.06; Al(s) 3.74 2.85 0.08; Ru(s) 3.87 0.10 0.15"}}, "notes": ["Whatever has over nine atoms other than H is in a wider cell than the rest. Each energy is taken against its own cell's clean slab."], "run_times": ["a search for a fragment's poses with the learned potential PET-MAD (155 atoms): 2,307 s on 16 vCPUs (Intel Xeon).", "a search for a step's saddles with the learned potential PET-MAD, 3 runs (155 atoms): 4,766 to 5,345 s each on 16 vCPUs (Intel Xeon).", "rev-vdW-DF2 search for a saddle and its ends in our DFT code, with the learned potential PET-MAD choosing the steps, 3 runs (155 atoms): 1,972 to 7,446 s each on 16 vCPUs (AMD EPYC, Intel Xeon).", "rev-vdW-DF2 relaxation of a slab in our DFT code (112 atoms): 59 s on 16 vCPUs (Intel Xeon).", "rev-vdW-DF2 single point on a slab in our DFT code, with a search for lower electronic states, 3 runs (112 to 155 atoms): 66 to 1,134 s each on 16 vCPUs (AMD EPYC, Intel Xeon).", "r²SCAN+rVV10 single point on a slab in our DFT code, with a search for lower electronic states, 2 runs (112 to 155 atoms): 235 to 563 s each on 16 vCPUs (AMD EPYC, Intel Xeon).", "optB88-vdW single point on a slab in our DFT code, with a search for lower electronic states, 2 runs (112 to 155 atoms): 145 to 177 s each on 16 vCPUs (Intel Xeon).", "RPBE single point on a slab in our DFT code, with a search for lower electronic states, 2 runs (112 to 155 atoms): 84 to 174 s each on 16 vCPUs (Intel Xeon).", "searches for saddles and their ends with a learned potential, and not DFT (155 atoms): 62 s on one shared H100.", "rev-vdW-DF2 force constants of an adsorbate by finite differences in our DFT code, 8 runs (155 atoms): 1,015 to 2,431 s each on 16 vCPUs (AMD EPYC, Intel Xeon)."]}